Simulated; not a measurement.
{"formula": "SiC", "space_group": "F-43m", "property": "point defect", "of": {"defect": "interstitial Ag"}, "method": {"name": "DD-RSH-CAM supercell at one k-point, with the atoms relaxed from where r²SCAN left them after a search in PBEsol, and corrected for its size, with r²SCAN's changes of energy in a larger supercell of 144 atoms", "program": "VASP 6.6.1, with our DFT code for the band gap and the permittivities, and pydefect 0.10.1 for the correction", "known_error": "Only four levels of V to Ni in semiconductors were checked, which were 0.5 eV from measured ones on average and up to 1.2; those tests had no larger supercell, no relaxation in the hybrid and no 4d or 5d guest. This method failed a later check on impurities of many sorts, though it would have passed without the cases in Ge. It missed 6 of 24 measured levels, and we allowed at most a fifth. With each missed one put at a band edge, it was off by 19% of the gap on average, and a guess of mid-gap by 28%. That leaves out 82 more, which it hadn't settled or hadn't been run for. Of the 17 in hosts other than Ge it missed 3, and was off by 14%, against that guess's 25%."}, "notes": ["Where Ag has a partly filled d or f shell, its levels are less sure, since its starting structures and spins come from semilocal functionals, and a hybrid too can misplace such a shell.", "Each charge's spin was chosen at a k-point that splits degenerate levels, and in PBEsol unless another came close there, so a higher one may be the true one. Only its likeliest places were calculated, so a lower one may have been missed. Only the nearest neighbours are listed, so longer bonds may be left out.", "A shallow level's depth isn't the hybrid's own, since the model takes its mass and permittivity from the study in r²SCAN.", "The remaining notes are on the crystal's structure and ground state.", "The gap in r²SCAN is typically 20 to 30% too narrow, by our tests."], "caution": "Some of these results are doubtful; see the notes after them.", "values": {"host_band_gap_eV": 2.46, "stable_charges": [1, 0], "further_charges_may_be_stable": true, "transition_levels": [{"charges": "+1/0", "above_valence_band_eV": 2.41, "below_conduction_band_eV": 0.04, "kind": "shallow donor"}]}, "structure": {"cell": {"a": 4.356}, "sites": [["Si", "4a", 0, 0, 0], ["C", "4c", 0.25, 0.25, 0.25]], "relaxed_in": "r²SCAN", "starting_structure": "a measured one from the Crystallography Open Database"}, "ground_state": {"method": "r²SCAN", "program": "our DFT code", "energy_above_hull_meV_per_atom": 0, "magnetic_order": "none"}, "notes_on_the_results": {"notes": ["Charges from +3 to −1 were calculated, in a supercell of 72 atoms whose images lie 9.7 Å apart. There, at one mean-value k-point, away from Γ, VASP relaxed 16 defect structures with PBEsol, and then, with r²SCAN, the best at each charge that the defect held. A relaxation stops, often at its first step in the second functional, once it is predicted to gain under 4 meV more in the first or 8 meV in the second, and that gain is counted. One that runs out of steps may have up to 50 meV left. The size correction (after Kumagai and Oba) uses a static permittivity of 9.8.", "VASP then relaxed the perfect cell and four of the defect's structures in DD-RSH-CAM, on the same lattice. The perfect cell's atoms hardly moved. The valence-band top is the perfect cell's highest level, moved by r²SCAN's step from its k-point to the true top, and the gap of 2.5 eV is DD-RSH-CAM's by our DFT code. DD-RSH-CAM's share of exact exchange falls from 100% at short range to 15% at long range, which is the inverse of the crystal's electronic permittivity, and is half way between at 0.3 Å.", "A charge of +2 isn't counted, since in r²SCAN the last carrier at +2 lies on the host, and is repelled by the defect.", "With r²SCAN, VASP also relaxed the states that are stable or nearly so in a larger supercell, of 144 atoms whose images lie 12.7 Å apart, and corrected them likewise. That changed their energies by −0.10 eV at +2 and −0.07 eV at +1. DD-RSH-CAM wasn't run in that cell, and its energies at those charges are given the same changes.", "As the Fermi level rises through the gap, the defect's charge seems to go from +2 to +1, then 0. (+2/+1) isn't settled, and came out 0.40 eV above the valence-band top and 2.06 eV below the conduction-band bottom. (+1/0) is shallow: no deeper state of its electron was found, and a hydrogen-like model with a calculated band mass of 0.29 free-electron masses binds it by roughly 0.042 eV. No negative state was found to be stable in the gap.", "Counting from the valence-band top, the study from r²SCAN's energies, in HSE06's gap of 2.2 eV, has (+2/+1) at 0.43 eV; (+1/0) shallow, about 0.042 eV from the conduction-band bottom by a hydrogen-like model. That puts (+2/+1) 1.80 eV below HSE06's conduction-band bottom. Not all of that study's levels are settled.", "At a charge of +1, it has 4 C at 2.07 Å and 6 Si at 2.35 Å. At a charge of +2, with one unpaired electron and 44% of the atoms' spin on one C, it has 4 C at 1.99 to 2.25 Å and 3 Si at 2.21 to 2.37 Å.", "In DD-RSH-CAM some of the charge is in a band at a charge of 0, so that state is left out.", "The defect's own relaxation in DD-RSH-CAM gained 0.03 eV at +3, 0.01 eV at +2 and 0.00 eV at +1.", "The following capture's numbers are only for information, and aren't settled, since one of its two states isn't counted as stable. At a charge of +2 the defect can capture an electron from the conduction-band bottom, which frees 2.06 eV. The atoms then move, by 6.0 amu^½ Å in mass-weighted distance, and give 0.47 eV to phonons, so the emission peaks at 1.59 eV. Of that relaxation, 0.11 eV is the correction for the cell's size, mostly for the ions' polarisation beyond it. The motion and its forces are only those within the cell. By the forces that set off that motion, the phonons' mean energy is 66 meV, and so the Huang–Rhys factor is 7.0. That makes the band 0.41 eV wide at half its height in the cold, and 0.45 eV at 300 K. The two states' parabolas cross 1.4 eV up, which is the classical barrier to capture without light. Any error in DD-RSH-CAM's gap passes into these energies.", "These further numbers aren't settled. A state at a charge of 0 isn't counted, since some of the charge is in a band. If it is counted, then by DD-RSH-CAM's own states, at +3, +2, +1 and 0, (+1/0) lies 0.39 eV inside the conduction band. The energy of so spread an electron depends on the cell. At its one k-point, the perfect crystal's lowest empty level lies 0.79 eV above the conduction-band bottom, and the electron gains up to 0.31 eV by exchange with itself.", "The functionals r²SCAN, HSE06 and DD-RSH-CAM agree that this defect can turn positive (a donor level), and that it is stable at a charge of +1 and 0. A level counts here however deep it is, and needn't dope the crystal. Further charges may be stable in each. The one level that can be compared is (+1/0): r²SCAN, HSE06 and DD-RSH-CAM make it shallow by the same hydrogen-like model, and differ by under 1% of the gap. These results aren't independent: each hybrid starts from r²SCAN's structures and spins and tries no other charge, and r²SCAN takes HSE06's band edges.", "Across a series of dopants between the atoms in this crystal, r²SCAN, HSE06 and DD-RSH-CAM agree on the trend of the levels that all three give as values. Among 9 dopants, 35 pairs of those levels have the same charges and lie at least 5% of the gap apart in some functional, and all three put 35 of these pairs in the same order. That leaves out any level that one of them doesn't settle, on which they may agree less. On whether a dopant can turn positive, negative, both or neither anywhere in the gap, they agree for 9 of the 9 whose stable charges all three give."]}, "run_times": {"this_property": ["Our DFT code, r²SCAN DFPT permittivity and Born charges with their ground state (2 atoms, 432 k-points, further k-points of its own for the field's response): 5 s on 4 vCPUs (Intel Xeon Platinum 8488C).", "Our DFT code, RPA@r²SCAN dielectric matrix at one q-point with its ground state (2 atoms, 16 k-points, 186 empty bands, 150 eV screening cutoff): 2 s on 4 vCPUs (Intel Xeon).", "Our DFT code, DD-RSH-CAM single point (2 atoms, 432 k-points): 3 s on 16 vCPUs (AMD EPYC).", "Our DFT code, DD-RSH-CAM's screened stand-in single point with band energies (2 atoms, 432 k-points, bands at 1 k-point): 5 s on 16 vCPUs (AMD EPYC).", "Our DFT code, r²SCAN single point (2 atoms, 432 k-points): 3 s on 4 vCPUs (AMD EPYC).", "Our DFT code, HSE06 single point with band energies (2 atoms, 432 k-points, bands at 1 k-point): 4 s on 16 vCPUs (AMD EPYC).", "Our DFT code, r²SCAN single point with band energies (2 atoms, 10×10×10 k-mesh, bands at 4 k-points): 3 s on 4 vCPUs (AMD EPYC).", "Our DFT code, r²SCAN DFPT Γ-point phonons, permittivity and Born charges with their ground state (2 atoms, 432 k-points, further k-points of its own for the field's response): 5 s on 4 vCPUs (AMD EPYC).", "pydefect, finite-size charge corrections, 25 runs: 2 to 3 s each on 4 vCPUs (AMD EPYC), summing to 57 s.", "Its runs, timed or not, include those on the perfect crystal, and the semilocal search for the defect's structures."]}}